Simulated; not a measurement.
{"formula": "Mg3Cr2Al18", "space_group": "Fd-3m", "property": "Bader charges", "method": {"name": "r²SCAN, with Bader's analysis of the density", "program": "our DFT code", "known_error": "In our tests on over 100 crystals, our DFT code's and VASP's mean charges of an element differed by 0.01 e in the median, and by about 0.3 e at most, in perchlorates, where our DFT code's match a calculation with all the electrons."}, "notes": ["Sites are numbered by element in the order of the structure's list, and are given only where an element's atoms differ by 0.05 e or more.", "A Bader charge is not an oxidation state: in a salt it's usually smaller, and in an alloy it also counts how the atoms share the space.", "Our own script averages the atoms' charges, and gives any maximum of the density on a bond between two like atoms of a non-metal or metalloid to those atoms.", "Electrons between the atoms, as in an electride, count as an atom's unless the density has a maximum there.", "The remaining notes are on the crystal's structure and ground state.", "r²SCAN can give a metal moments that are too large, or that the real one lacks, and can choose the wrong order."], "values": {"mean_charges_e": {"Mg": 1.51, "Cr": -1.47, "Al": -0.09}, "charges_of_unlike_sites_e": {"Mg1": 1.47, "Mg2": 1.53, "Al1": 0.22, "Al2": -0.24}, "mean_basin_volumes_Å3": {"Mg": 7.0, "Cr": 18.7, "Al": 17.5}}, "structure": {"origin_choice": 2, "cell": {"a": 14.408}, "sites": [["Mg", "8a", 0.125, 0.125, 0.125], ["Mg", "16c", 0, 0, 0], ["Cr", "16d", 0.5, 0.5, 0.5], ["Al", "48f", 0.4879, 0.125, 0.125], ["Al", "96g", 0.058, 0.058, 0.3263]], "relaxed_in": "r²SCAN", "starting_structure": "a calculated one from the Materials Project"}, "ground_state": {"method": "r²SCAN", "program": "our DFT code", "energy_above_hull_meV_per_atom": 0, "magnetic_order": "ferromagnetic"}, "run_times": {"this_property": ["Our DFT code, r²SCAN single point with Bader charges (46 atoms, 5×5×5 k-mesh, spin-polarised): 3.6 min on 16 vCPUs (AMD EPYC)."]}}